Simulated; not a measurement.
{"formula": "AcZnGeH", "space_group": "P3m1", "property": "relaxed structure and formation energy", "method": {"name": "r²SCAN", "program": "dft", "known_error": "On compounds other than oxides and halides in our tests, it missed measured formation enthalpies by 0.06 eV per atom and volumes by 1.6% on average."}, "notes": ["A learned potential took the relaxation's first steps, and DFT finished it. No distortion of lower symmetry was looked for, except any that an order of spins or orbitals brings, so the crystal may be unstable against one.", "The values with spin–orbit coupling rest on a further run, with no atom moved. All the others leave it out.", "The hull is built from a list of measured and predicted phases of these elements, in the same method. Most of those were relaxed by a learned potential and then loosely by DFT, which in a few left the potential's cell as it was.", "The formation energy leaves out zero-point energy, which matters with so much hydrogen.", "The formation energy is relative to fcc Ac, hcp Zn, diamond Ge and H₂ molecules.", "Our list of phases has no other structure of this formula, so none was compared.", "Actinium has no stable isotope, so this crystal is radioactive."], "caution": "Some of these results are doubtful; see the notes after them.", "values": {"formation_energy_eV_per_atom": -0.739, "energy_above_hull_meV_per_atom": 0, "cohesive_energy_eV_per_atom": 3.54, "band_gap_eV": 0.54, "gap_is_direct": false, "least_direct_gap_eV": 1.35, "density_g_per_cm3": 7.97, "volume_Å3_per_atom": 19.07, "magnetic_order": "none", "formation_energy_with_spin_orbit_eV_per_atom": -0.737, "band_gap_with_spin_orbit_eV": 0.48, "least_direct_gap_with_spin_orbit_eV": 1.32, "dimensions_of_bonding": 3, "is_polar": true, "nearest_neighbours_Å": {"Zn–H": 1.84, "Zn–Ge": 2.52, "Ac–H": 2.53}, "neighbours": {"Ac": "3 H at 2.53 Å, 6 Ge (3 at 3.33 and 3 at 3.52 Å) and 6 Zn (3 at 3.33 and 3 at 3.52 Å)", "Zn": "1 H at 1.84 Å, 3 Ge at 2.52 Å and 3 Ac at 3.33 Å", "Ge": "3 Zn at 2.52 Å and 6 Ac (3 at 3.33 and 3 at 3.52 Å)", "H": "1 Zn at 1.84 Å and 3 Ac at 2.53 Å"}, "lowest_mixture_of_other_formulas": [{"formula": "AcGeH", "space_group": "Cmcm", "share_of_atoms": 0.663, "formation_energy_eV_per_atom": -0.83, "structure_is_from": "Alexandria"}, {"formula": "AcZn13", "space_group": "Fm-3c", "share_of_atoms": 0.269, "formation_energy_eV_per_atom": -0.244, "structure_is_by_analogy": true}, {"formula": "AcH3", "space_group": "Fm-3m", "share_of_atoms": 0.038, "formation_energy_eV_per_atom": -0.675, "structure_is_from": "the Materials Project"}, {"formula": "Ge", "share_of_atoms": 0.029}], "energy_above_that_mixture_meV_per_atom": -96}, "structure": {"cell": {"a": 4.341, "c": 4.672}, "sites": [["Ac", "1a", 0, 0, 0], ["Zn", "1b", "1/3", "2/3", 0.4708], ["Ge", "1c", "2/3", "1/3", 0.5299], ["H", "1b", "1/3", "2/3", 0.0771]], "relaxed_in": "r²SCAN", "before_relaxation": {"source": "a calculated one from the Alexandria database", "space_group": "P3m1", "cell": {"a": 4.369, "c": 4.625}, "sites": [["Ac", "1a", 0, 0, 0], ["Zn", "1b", "1/3", "2/3", 0.4743], ["Ge", "1c", "2/3", "1/3", 0.5277], ["H", "1b", "1/3", "2/3", 0.068]]}}, "notes_on_the_results": {"notes": ["With a gap as narrow as this crystal's, r²SCAN can put the wrong valley lowest, as it does in Ge.", "Through its 3 H, Ac shares corners with 6 Ac (Ac–H–Ac 118°). That count leaves out Zn and Ge.", "The relaxed crystal is itself among the listed phases, one from Alexandria.", "No moments survive from a start with parallel spins.", "The band gap is indirect, from A to Γ. The least direct gap lies at Γ.", "At its size, the gap in r²SCAN is typically 20 to 40% too narrow, by our tests, and can be under half the real one."]}, "run_times": {"relaxation_and_ground_state": ["The learned potential PET-MAD, first guess at the structure, which DFT may not use (4 atoms): 14 s on 4 vCPUs (AMD EPYC).", "r²SCAN single point, 4 runs (4 atoms): from 8 s (180 k-points) to 14 s (800 k-points) on 4 vCPUs (Intel Xeon), summing to 45 s.", "r²SCAN relaxation (4 atoms, 288 k-points, 7 steps): 55 s on 4 vCPUs (Intel Xeon).", "r²SCAN single point with band energies, 2 runs (4 atoms, 336 k-points): 7 s (bands at 6 k-points) and 20 s (bands at 162 k-points) on 4 vCPUs (Intel Xeon).", "r²SCAN+SOC single point with band energies (4 atoms, 180 k-points, bands at 9 k-points): 23 s on 4 vCPUs (Intel Xeon).", "Together these used 11 vCPU-minutes."]}}